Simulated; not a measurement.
{"formula": "LiAl(PO4)(OH)", "space_group": "P-1", "property": "electric field gradients and quadrupole couplings", "method": {"name": "r²SCAN", "program": "dft", "known_error": "In our tests on 74 crystals, 83 quadrupole couplings of various elements lay typically 10% from the measured ones, and within 25% four times in five, though small ones can be far off."}, "notes": ["The gradients are for atoms at rest. Vzz is the tensor's principal value of largest size. A coupling is the size of eQVzz/h, for the isotope's tabulated quadrupole moment Q (Stone, IAEA, INDC(NDS)-0833, 2021). A site's number counts its element's sites in the structure's order.", "Our tests had no ²H. Where water or a CH₃, NH₃ or NH₄ group turns, a measured coupling is an average, and can be far smaller.", "The remaining notes are on the crystal's structure and ground state.", "The gap in r²SCAN is typically 20 to 30% too narrow, by our tests."], "caution": "Some of these results are doubtful; see the notes after them.", "values": {"sites": {"Li": {"Vzz_1e21_V_per_m2": 0.116, "asymmetry": 0.79, "isotope": "7Li", "quadrupole_coupling_size_MHz": 0.112, "highest_NQR_line_MHz": 0.061}, "Al1": {"Vzz_1e21_V_per_m2": 0.86, "asymmetry": 0.86, "Vzz_axis": "towards a neighbouring O", "isotope": "27Al", "quadrupole_coupling_size_MHz": 3.05, "highest_NQR_line_MHz": 0.827}, "Al2": {"Vzz_1e21_V_per_m2": 0.92, "asymmetry": 0.88, "Vzz_axis": "at 66° to its shortest bond (to O)", "isotope": "27Al", "quadrupole_coupling_size_MHz": 3.26, "highest_NQR_line_MHz": 0.879}, "H": {"Vzz_1e21_V_per_m2": 3.67, "asymmetry": 0.08, "isotope": "2H", "quadrupole_coupling_size_MHz": 0.254, "highest_NQR_line_MHz": 0.195}, "P": {"Vzz_1e21_V_per_m2": -0.88, "asymmetry": 0.1}, "O1": {"Vzz_1e21_V_per_m2": 9.27, "asymmetry": 0.23, "isotope": "17O", "quadrupole_coupling_size_MHz": 5.74, "highest_NQR_line_MHz": 1.7}, "O2": {"Vzz_1e21_V_per_m2": 10.6, "asymmetry": 0.71, "isotope": "17O", "quadrupole_coupling_size_MHz": 6.58, "highest_NQR_line_MHz": 1.82}, "O3": {"Vzz_1e21_V_per_m2": 9.63, "asymmetry": 0.26, "isotope": "17O", "quadrupole_coupling_size_MHz": 5.96, "highest_NQR_line_MHz": 1.76}, "O4": {"Vzz_1e21_V_per_m2": 9.77, "asymmetry": 0.37, "isotope": "17O", "quadrupole_coupling_size_MHz": 6.05, "highest_NQR_line_MHz": 1.77}, "O5": {"Vzz_1e21_V_per_m2": 10.1, "asymmetry": 0.03, "isotope": "17O", "quadrupole_coupling_size_MHz": 6.25, "highest_NQR_line_MHz": 1.88}}}, "structure": {"cell": {"a": 5.032, "b": 5.192, "c": 7.037, "alpha": 106.55, "beta": 109.33, "gamma": 97.93}, "sites": [["Li", "2i", 0.2508, 0.6088, 0.1837], ["Al", "1a", 0, 0, 0], ["Al", "1b", 0, 0, 0.5], ["H", "2i", 0.3407, 0.0703, 0.347], ["P", "2i", 0.3255, 0.6411, 0.7674], ["O", "2i", 0.1211, 0.673, 0.8905], ["O", "2i", 0.139, 0.9594, 0.2746], ["O", "2i", 0.2611, 0.7902, 0.6047], ["O", "2i", 0.3034, 0.3319, 0.6611], ["O", "2i", 0.3562, 0.2392, 0.0724]], "relaxed_in": "r²SCAN", "starting_structure": "a measured one from the Crystallography Open Database"}, "ground_state": {"method": "r²SCAN", "program": "dft", "energy_above_hull_meV_per_atom": 0, "magnetic_order": "none"}, "notes_on_the_results": {"notes": ["By Löwdin's projections, Al1's p orbital along the axis of Vzz holds 0.43 electrons, and the two across it 0.42 each on average; Al2's p orbital along the axis of Vzz holds 0.41 electrons, and the two across it 0.41 each on average. These counts move charge from anions to cations, so they compare only between sites with like neighbours, and to about 0.03 electron. In our tests an imbalance of under 0.2 electron followed the gradient poorly.", "Where the asymmetry is near 1, Vzz's sign and axis say little."]}, "run_times": {"this_property": ["r²SCAN single point with electric field gradients (18 atoms, 270 k-points): 7 s on 16 vCPUs (AMD EPYC).", "r²SCAN single point (18 atoms, 270 k-points): 9 s on 16 vCPUs (AMD EPYC).", "Together these used 4.3 vCPU-minutes."]}}